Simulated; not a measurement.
{"formula": "MoTe2", "space_group": "P6_3/mmc", "property": "a dopant's or impurity's charge states, levels and formation energy", "of": {"defect": "Ag on Mo's site"}, "series": ["Guests on Mo's site in MoTe2 (P6_3/mmc)", "Ag on Mo's site in different crystals"], "results": {"r²SCAN+rVV10": {"method": {"name": "r²SCAN+rVV10 supercell at one k-point, searched from several starting structures in PBEsol, corrected for its size, and set against HSE06's band edges, with the energies of the states that are stable or nearly so from a larger supercell of 114 atoms at four k-points", "program": "VASP 6.6.1 for the supercells and the alignment of the band edges, and our DFT code for the host's permittivities, gap in HSE06 and competing phases, with our own scripts for the search, the relaxations and the size correction", "known_error": "As it's run here, against 33 measured levels of 4d and 5d metals on a site (21 in Si or Ge), this method was 0.18 eV off on average, or 14% of the gap (35% at worst), and mostly too high, where guessing mid-gap is 26% off. Any that it didn't find in the gap (5) count as at its edge. That passed our mark. The tests of the method as it's run here weren't blind: the calculation, and our rules for which values count, were refined after results on those cases had been seen, though nothing was fitted to them. Formation energies were checked only for 8 interstitial 3d metals in Si, and were 0.43 eV (16%) from measured ones on average, and mostly too low.", "formation_energies": "They are VASP's, all lowered by 0.01 eV, which is our DFT code's difference from it on single points at a charge of 0, each with its own elements. That is because VASP's PAW files here are lighter."}, "values": {"host_band_gap_in_HSE06_eV": 1.19, "stable_charges": [1, 0, -1, -2], "further_charges_may_be_stable": true, "transition_levels": [{"charges": "+1/0", "above_valence_band_eV": 0.47, "below_conduction_band_eV": 0.72}, {"charges": "0/-1", "above_valence_band_eV": 0.7, "below_conduction_band_eV": 0.49}, {"charges": "-1/-2", "above_valence_band_eV": 0.98, "below_conduction_band_eV": 0.21}], "formation_energy_with_fermi_level_at_valence_band_top_eV": {"+1": 2.46, "0": 2.94, "-1": 3.63, "-2": 4.62, "-3": 5.88, "-4": 7.55}, "formation_energy_with_fermi_level_in_mid_gap_eV": 2.94, "growth_for_these_energies": {"favours_the_defect": "most", "chemical_potentials_from_elements_at_0_K_eV": {"Ag": -0.12, "Mo": -0.92}, "in_equilibrium_with": ["elemental Te", "solid Ag₂Te from the Materials Project"]}, "capture_of_a_carrier": {"check_of_the_relaxation_energy": {"method": "r²SCAN+rVV10 in VASP, on its own structures, corrected for each cell's size", "in_the_first_supercell_at_one_k_point_eV": 0.08, "in_114_atoms_with_four_k_points_eV": 0.09}, "charge_before": -1, "captures": "hole", "zero_phonon_line_eV": 0.7, "relaxation_energy_eV": 0.08, "mean_phonon_energy_meV": null, "huang_rhys_factor": null, "classical_barrier_to_nonradiative_capture_eV": null, "emission_peak_if_radiative_eV": 0.62, "emission_width_at_300_K_eV": 0.15}}, "bader_charges": {"method": "Bader's partition of r²SCAN+rVV10's density in our DFT code, on VASP's structures and spins, in units of e. They are usually much smaller than formal charges.", "by_the_cell's_charge": {"+2": {"guest": 0.03, "atom_that_it_replaces": 0.68, "nearest_neighbours": [{"element": "Te", "count": 6, "mean_charge": -0.14, "in_the_perfect_crystal": -0.34}]}, "+1": {"guest": 0.03, "atom_that_it_replaces": 0.68, "nearest_neighbours": [{"element": "Te", "count": 6, "mean_charge": -0.17, "in_the_perfect_crystal": -0.34}]}, "0": {"guest": 0.04, "atom_that_it_replaces": 0.68, "nearest_neighbours": [{"element": "Mo", "count": 2, "in_the_perfect_crystal": 0.68}, {"element": "Te", "count": 6, "mean_charge": -0.24, "in_the_perfect_crystal": -0.34}]}, "−1": {"guest": 0.07, "atom_that_it_replaces": 0.68, "nearest_neighbours": [{"element": "Mo", "count": 2, "mean_charge": 0.68, "in_the_perfect_crystal": 0.68}, {"element": "Te", "count": 5, "mean_charge": -0.28, "in_the_perfect_crystal": -0.34}]}, "−2": {"guest": 0.04, "atom_that_it_replaces": 0.68, "nearest_neighbours": [{"element": "Mo", "count": 2, "mean_charge": 0.65, "in_the_perfect_crystal": 0.68}, {"element": "Te", "count": 4, "mean_charge": -0.28, "in_the_perfect_crystal": -0.34}]}}}, "second_code": {"method": "Our DFT code repeated the stable states in r²SCAN+rVV10 as single points on VASP's structures and spins, with its own PAW files and its own energies of the elements. It then searched each for a lower electronic state, with the spin free and the atoms held. The structures, the band edges, any change in a larger supercell and any hydrogen-like estimate are taken from the first calculation, so those aren't checked.", "levels_above_valence_band": {"(+1/0)": {"VASP_eV": 0.47, "dft_eV": 0.48, "difference_as_percent_of_the_gap": 0.4}, "(0/−1)": {"VASP_eV": 0.7, "dft_eV": 0.7, "difference_as_percent_of_the_gap": 0.3}, "(−1/−2)": {"VASP_eV": 0.98, "dft_eV": 0.99, "difference_as_percent_of_the_gap": 0.8}}, "formation_energy_from_the_elements_in_mid_gap": {"VASP_eV": 3.74, "dft_eV": 3.73, "difference_as_percent": -0.3}, "search_by_charge": {"+2": "It found no state more than 0.05 eV lower.", "+1": "It found no state more than 0.05 eV lower.", "0": "It found no state more than 0.05 eV lower.", "−1": "It found no state more than 0.05 eV lower.", "−2": "It found no state more than 0.05 eV lower."}}}, "HSE06": {"method": {"name": "HSE06 supercell at one k-point, with the atoms relaxed from where r²SCAN+rVV10 left them after a search in PBEsol, and corrected for its size, with r²SCAN+rVV10's changes of energy in a larger supercell of 114 atoms at four k-points", "program": "Our DFT code, after the semilocal runs in VASP 6.6.1, with our own scripts for the search, the relaxations and the size correction", "known_error": "As it's run here, against 33 measured levels of 4d and 5d metals on a site (21 in Si or Ge), this method was 0.12 eV off on average, or 10% of the gap (32% at worst), and mostly too high, where guessing mid-gap is 26% off. Any that it didn't find in the gap (6) count as at its edge. That passed our mark. The tests of the method as it's run here weren't blind: the calculation, and our rules for which values count, were refined after results on those cases had been seen, though nothing was fitted to them."}, "values": {"host_band_gap_eV": 1.21, "stable_charges": null, "transition_levels": [{"charges": "+1/0", "above_valence_band_eV": null, "below_conduction_band_eV": null}, {"charges": "0/-1", "above_valence_band_eV": null, "below_conduction_band_eV": null}, {"charges": "-1/-2", "above_valence_band_eV": null, "below_conduction_band_eV": null}]}}, "DD-RSH-CAM": {"method": {"name": "DD-RSH-CAM supercell at one k-point, with the atoms relaxed from where r²SCAN+rVV10 left them after a search in PBEsol, and corrected for its size, with r²SCAN+rVV10's changes of energy in a larger supercell of 114 atoms at four k-points", "program": "Our DFT code, after the semilocal runs in VASP 6.6.1, with our own scripts for the search, the relaxations and the size correction", "known_error": "As it's run here, against 31 measured levels of 4d and 5d metals on a site (21 in Si or Ge), this method was 0.17 eV off on average, or 13% of the gap (32% at worst), and mostly too high, where guessing mid-gap is 25% off. Any that it didn't find in the gap (6) count as at its edge. That passed our mark. It gave no value for 2 more. The tests of the method as it's run here weren't blind: the calculation, and our rules for which values count, were refined after results on those cases had been seen, though nothing was fitted to them."}, "values": {"host_band_gap_eV": 1.14, "stable_charges": null, "transition_levels": [{"charges": "+1/0", "above_valence_band_eV": null, "below_conduction_band_eV": null}, {"charges": "0/-1", "above_valence_band_eV": null, "below_conduction_band_eV": null}, {"charges": "-1/-2", "above_valence_band_eV": null, "below_conduction_band_eV": null}]}}}, "formation_energy_from_the_elements_in_mid_gap": {"about": "The guest comes from its element at 0 K, and any atom that it replaces returns to its own, so no compound limits their chemical potentials. The Fermi level is in the middle of HSE06's gap, and each method has its own lowest charge there. The elements have r²SCAN's structures and magnetic orders in each method, but for weak moments and moves worth under 0.05 eV, and any change that r²SCAN found in a larger supercell is added in each. Unless it's noted otherwise, the r²SCAN and rev-vdW-DF2 values are VASP's, shifted by our DFT code's difference from it on single points in r²SCAN. The HSE06 value comes from the same code and supercells as its levels, with no dispersion forces. The rev-vdW-DF2 value comes from single points in VASP on r²SCAN's structures and spins, at each charge within 0.5 eV of the lowest in r²SCAN. HSE06's and rev-vdW-DF2's formation energies haven't been checked against measurements.", "r²SCAN+rVV10": {"program": "VASP, shifted towards our DFT code", "charge": 0, "energy_eV": 3.73}, "HSE06": {"no_value": "It isn't settled in this method."}, "rev-vdW-DF2": {"program": "VASP, shifted towards our DFT code", "charge": 0, "energy_eV": 3.56}, "agreement": {"on_the_sign": "they agree", "spread_eV": 0.17, "spread_as_percent_of_the_mean_size": 5}}, "explaining_quantities": {"about": "These are for the first supercell, and the charges that came out stable, except those whose energy is only an estimate. Each functional relaxes from the last one's structure, and stops once it's predicted to gain under 8 meV more (16 in r²SCAN, after its first step), so distances may be a few hundredths of an Å off its own minimum, or still the last one's. One k-point can split bonds that should be equal, by as much as 6% for a soft centre in a narrow gap, and so a splitting of that size doesn't show a real distortion. A guest's move off its site may be false too. Orbitals are Kohn–Sham ones at the supercell's one k-point, which misses the band edges, and count from that functional's own valence-band top with no correction for the cell's charge, so they aren't transition levels. The nearest atoms needn't all be bonded.", "host_band_edges_on_r²SCAN+rVV10's_structure_with_the_mean_potentials_aligned": {"r²SCAN+rVV10": {"valence_band_top_eV": 0.0, "conduction_band_bottom_eV": 0.86}, "HSE06": {"valence_band_top_eV": -0.25, "conduction_band_bottom_eV": 0.94}}, "host_static_permittivity_in_r²SCAN_principal_values": [8.9, 20.4, 20.4], "r²SCAN+rVV10": {"moments_and_shares": "within VASP's atomic spheres", "nearest_atoms_of_the_replaced_atom_Å": {"Te": [2.71, 2.71, 2.72, 2.72, 2.72, 2.72]}, "by_charge": {"+2": {"is_settled": false, "nearest_atoms_Å": {"Te": [2.76, 2.76, 2.77, 2.77, 2.78, 2.78]}, "guest_off_its_site_Å": 0.02, "largest_move_of_a_host_atom_Å": 0.27, "the_cell's_moment_μB": 1, "moment_on_the_guest_μB": 0.01, "highest_filled_orbital": {"eV": -0.12, "percent_on_the_guest": 1}, "lowest_empty_orbital": {"eV": 0.13, "percent_on_the_guest": 4}}, "+1": {"nearest_atoms_Å": {"Te": [2.76, 2.76, 2.77, 2.77, 2.79, 2.79]}, "guest_off_its_site_Å": 0.01, "largest_move_of_a_host_atom_Å": 0.25, "the_cell's_moment_μB": 2, "moment_on_the_guest_μB": 0.02, "highest_filled_orbital": {"eV": 0.1, "percent_on_the_guest": 2}, "lowest_empty_orbital": {"eV": 0.24, "percent_on_the_guest": 11}}, "0": {"nearest_atoms_Å": {"Te": [2.68, 2.68, 2.69, 2.7, 3.08, 3.17], "Mo": [3.22, 3.22]}, "guest_off_its_site_Å": 0.55, "largest_move_of_a_host_atom_Å": 0.28, "the_cell's_moment_μB": 3, "moment_on_the_guest_μB": 0.04, "highest_filled_orbital": {"eV": 0.23, "percent_on_the_guest": 2}, "lowest_empty_orbital": {"eV": 0.54, "percent_on_the_guest": 6}}, "-1": {"nearest_atoms_Å": {"Te": [2.67, 2.67, 2.7, 2.7, 3.16, 3.25], "Mo": [3.19, 3.21]}, "guest_off_its_site_Å": 0.55, "largest_move_of_a_host_atom_Å": 0.29, "the_cell's_moment_μB": 2, "moment_on_the_guest_μB": 0.03, "highest_filled_orbital": {"eV": 0.45, "percent_on_the_guest": 5}, "lowest_empty_orbital": {"percent_on_the_guest": 4}}, "-2": {"nearest_atoms_Å": {"Te": [2.65, 2.65, 2.67, 2.68, 3.31], "Mo": [3.07, 3.12]}, "guest_off_its_site_Å": 0.71, "largest_move_of_a_host_atom_Å": 0.33, "the_cell's_moment_μB": 1, "moment_on_the_guest_μB": 0.0, "highest_filled_orbital": {"eV": 0.65, "percent_on_the_guest": 4}, "lowest_empty_orbital": {"eV": 0.94, "percent_on_the_guest": 10}}}}, "HSE06": {"moments_and_shares": "Hirshfeld's and Voronoi's, in our DFT code", "nearest_atoms_of_the_replaced_atom_Å": {"Te": [2.7, 2.7, 2.71, 2.71, 2.71, 2.71]}, "by_charge": {"+1": {"is_settled": false, "nearest_atoms_Å": {"Te": [2.75, 2.75, 2.76, 2.76, 2.77, 2.77]}, "guest_off_its_site_Å": 0.01, "largest_move_of_a_host_atom_Å": 0.27, "the_cell's_moment_μB": 2, "moment_on_the_guest_μB": 0.01, "highest_filled_orbital": {"eV": -0.12, "percent_on_the_guest": 1}, "lowest_empty_orbital": {"eV": 0.52, "percent_on_the_guest": 9}}, "0": {"is_settled": false, "nearest_atoms_Å": {"Te": [2.67, 2.68, 2.69, 2.69, 3.08, 3.15], "Mo": [3.23, 3.23]}, "guest_off_its_site_Å": 0.54, "largest_move_of_a_host_atom_Å": 0.29, "the_cell's_moment_μB": 3, "moment_on_the_guest_μB": 0.06, "highest_filled_orbital": {"eV": 0.09, "percent_on_the_guest": 4}, "lowest_empty_orbital": {"eV": 0.87, "percent_on_the_guest": 5}}, "-1": {"is_settled": false, "nearest_atoms_Å": {"Te": [2.66, 2.66, 2.69, 2.69, 3.17, 3.26], "Mo": [3.19, 3.2]}, "guest_off_its_site_Å": 0.55, "largest_move_of_a_host_atom_Å": 0.3, "the_cell's_moment_μB": 2, "moment_on_the_guest_μB": 0.03, "highest_filled_orbital": {"eV": 0.53, "percent_on_the_guest": 4}, "lowest_empty_orbital": {"eV": 1.12, "percent_on_the_guest": 4}}, "-2": {"is_settled": false, "nearest_atoms_Å": {"Te": [2.65, 2.65, 2.66, 2.67, 3.3], "Mo": [3.1, 3.15]}, "largest_move_of_a_host_atom_Å": 0.32, "the_cell's_moment_μB": 1, "moment_on_the_guest_μB": -0.01, "highest_filled_orbital": {"eV": 0.7, "percent_on_the_guest": 3}, "lowest_empty_orbital": {"eV": 1.32, "percent_on_the_guest": 6}}, "-3": {"is_settled": false, "nearest_atoms_Å": {"Te": [2.67, 2.68, 2.69, 2.69, 3.3, 3.31], "Mo": [3.06, 3.11]}, "guest_off_its_site_Å": 0.72, "largest_move_of_a_host_atom_Å": 0.28, "the_cell's_moment_μB": 2, "moment_on_the_guest_μB": 0.08, "highest_filled_orbital": {"eV": 0.99, "percent_on_the_guest": 7}, "lowest_empty_orbital": {"eV": 1.38, "percent_on_the_guest": 1}}}}, "DD-RSH-CAM": {"moments_and_shares": "Hirshfeld's and Voronoi's, in our DFT code", "nearest_atoms_of_the_replaced_atom_Å": {"Te": [2.7, 2.7, 2.71, 2.71, 2.71, 2.71]}, "by_charge": {"+1": {"is_settled": false, "nearest_atoms_Å": {"Te": [2.76, 2.76, 2.78, 2.78, 2.79, 2.79]}, "guest_off_its_site_Å": 0.01, "largest_move_of_a_host_atom_Å": 0.27, "the_cell's_moment_μB": 2, "moment_on_the_guest_μB": 0.01, "highest_filled_orbital": {"eV": -0.11, "percent_on_the_guest": 1}, "lowest_empty_orbital": {"eV": 0.5, "percent_on_the_guest": 8}}, "0": {"is_settled": false, "nearest_atoms_Å": {"Te": [2.69, 2.69, 2.7, 2.7, 3.09, 3.16], "Mo": [3.23, 3.24]}, "guest_off_its_site_Å": 0.53, "largest_move_of_a_host_atom_Å": 0.29, "the_cell's_moment_μB": 3, "moment_on_the_guest_μB": 0.06, "highest_filled_orbital": {"eV": 0.14, "percent_on_the_guest": 4}, "lowest_empty_orbital": {"eV": 0.8, "percent_on_the_guest": 4}}, "-1": {"is_settled": false, "nearest_atoms_Å": {"Te": [2.67, 2.67, 2.7, 2.7, 3.17, 3.26], "Mo": [3.2, 3.21]}, "guest_off_its_site_Å": 0.55, "largest_move_of_a_host_atom_Å": 0.3, "the_cell's_moment_μB": 2, "moment_on_the_guest_μB": 0.03, "highest_filled_orbital": {"eV": 0.51, "percent_on_the_guest": 4}, "lowest_empty_orbital": {"eV": 1.07, "percent_on_the_guest": 4}}, "-2": {"is_settled": false, "nearest_atoms_Å": {"Te": [2.67, 2.67, 2.7, 2.7, 3.21, 3.22], "Mo": [3.21, 3.26]}, "guest_off_its_site_Å": 0.57, "largest_move_of_a_host_atom_Å": 0.28, "the_cell's_moment_μB": 1, "moment_on_the_guest_μB": 0.0, "highest_filled_orbital": {"eV": 0.67, "percent_on_the_guest": 4}, "lowest_empty_orbital": {"eV": 1.22, "percent_on_the_guest": 6}}, "-3": {"is_settled": false, "nearest_atoms_Å": {"Te": [2.7, 2.7, 2.71, 2.72, 3.21, 3.21], "Mo": [3.19, 3.24]}, "guest_off_its_site_Å": 0.57, "largest_move_of_a_host_atom_Å": 0.25, "the_cell's_moment_μB": 2, "moment_on_the_guest_μB": 0.06, "highest_filled_orbital": {"eV": 0.84, "percent_on_the_guest": 5}, "lowest_empty_orbital": {"eV": 1.29, "percent_on_the_guest": 2}}}}}, "structure": {"host": {"relaxed_in": "r²SCAN+rVV10", "relaxed_by": "our DFT code", "cell": {"a": 3.542, "c": 14.181}, "sites": [["Mo", "2c", "1/3", "2/3", 0.25], ["Te", "4f", "1/3", "2/3", 0.6235]], "starting_structure": "a measured one from the Crystallography Open Database"}, "defect_in_r²SCAN+rVV10": {"supercell_vectors_Å": [[10.627, 0.0, 0.0], [5.313, 9.203, 0.0], [0.0, 0.0, 14.181]], "the_16_nearest_atoms_from_the_guest_by_charge_Å": {"+2, not settled": [["Te", -1.89, -1.11, 1.68], ["Te", -1.89, -1.11, -1.68], ["Te", -0.01, 2.18, 1.71], ["Te", -0.01, 2.18, -1.71], ["Te", 1.88, -1.12, -1.71], ["Te", 1.88, -1.12, 1.71], ["Mo", -1.86, 3.25, 0.0], ["Mo", 1.88, -3.26, 0.0], ["Mo", 3.77, -0.1, 0.0], ["Mo", 1.82, 3.31, 0.0], ["Mo", -3.79, -0.05, 0.0], ["Mo", -1.94, -3.29, 0.0], ["Te", 3.49, 2.0, 1.76], ["Te", 3.49, 2.0, -1.76], ["Te", -3.55, 2.03, 1.78], ["Te", -3.55, 2.03, -1.77]], "+1": [["Te", -1.89, -1.1, -1.69], ["Te", -1.89, -1.1, 1.68], ["Te", 1.89, -1.09, 1.71], ["Te", 0.01, 2.17, -1.72], ["Te", 1.89, -1.1, -1.72], ["Te", 0.0, 2.19, 1.73], ["Mo", -1.82, 3.26, 0.01], ["Mo", 1.9, -3.23, -0.02], ["Mo", 1.8, 3.3, -0.01], ["Mo", 3.77, -0.1, 0.0], ["Mo", -3.77, -0.04, -0.01], ["Mo", -1.9, -3.26, 0.0], ["Te", 3.52, 2.02, 1.74], ["Te", 3.52, 2.03, -1.74], ["Te", -3.52, 2.04, -1.78], ["Te", -3.53, 2.04, 1.78]], "0": [["Te", -1.98, -0.49, -1.74], ["Te", -1.96, -0.48, 1.77], ["Te", 1.96, -0.52, -1.77], ["Te", 1.94, -0.51, 1.8], ["Te", -0.03, 2.62, -1.64], ["Te", -0.04, 2.65, 1.74], ["Mo", 1.9, -2.6, 0.02], ["Mo", -1.9, -2.6, 0.02], ["Mo", 3.79, 0.45, 0.02], ["Mo", -3.82, 0.52, 0.03], ["Te", -0.01, -3.52, -1.74], ["Te", -0.01, -3.51, 1.79], ["Mo", 1.76, 3.8, 0.04], ["Mo", -1.84, 3.78, 0.04], ["Te", 3.5, 2.58, -1.71], ["Te", 3.5, 2.58, 1.77]], "-1": [["Te", -1.96, -0.47, -1.75], ["Te", -1.94, -0.46, 1.77], ["Te", 1.95, -0.53, -1.79], ["Te", 1.93, -0.52, 1.82], ["Te", -0.07, 2.64, -1.74], ["Mo", 1.87, -2.58, 0.02], ["Mo", -1.91, -2.58, 0.02], ["Te", -0.07, 2.69, 1.84], ["Mo", 3.77, 0.43, 0.02], ["Mo", -3.81, 0.52, 0.02], ["Te", -0.02, -3.52, -1.75], ["Te", -0.03, -3.52, 1.79], ["Mo", 1.69, 3.79, 0.04], ["Mo", -1.84, 3.76, 0.03], ["Te", 3.45, 2.57, -1.69], ["Te", 3.46, 2.57, 1.75]], "-2": [["Te", -1.96, -0.31, -1.76], ["Te", -1.97, -0.31, 1.75], ["Te", 1.95, -0.36, 1.79], ["Te", 1.95, -0.36, -1.8], ["Mo", 1.88, -2.43, 0.0], ["Mo", -1.93, -2.45, 0.0], ["Te", -0.05, 2.8, 1.77], ["Te", -0.05, 2.8, -1.78], ["Te", -0.02, -3.37, 1.76], ["Te", -0.02, -3.37, -1.77], ["Mo", 3.82, 0.6, -0.01], ["Mo", -3.87, 0.65, 0.0], ["Mo", 1.67, 3.98, -0.01], ["Mo", -1.78, 3.94, -0.01], ["Te", 3.43, 2.74, 1.7], ["Te", 3.44, 2.74, -1.72]]}}}, "notes": {"on all the methods": ["Charges from +3 to −4 were calculated, in a supercell of 54 atoms whose images lie 10.6 Å apart. There, at one mean-value k-point, away from Γ, VASP relaxed 107 defect structures with PBEsol, and then, with r²SCAN+rVV10, the best at each charge that the defect held. A relaxation stops, often at its first step in the second functional, once it is predicted to gain under 4 meV more in the first or 8 meV in the second (16 after its first step), and that gain is counted. One that runs out of steps may have up to 50 meV left. The size correction (after Kumagai and Oba) uses a static permittivity of 9 to 20 by axis. That correction takes the crystal as uniform, and served for the search's comparisons of sites, structures and spins in PBEsol and r²SCAN+rVV10, and for relaxation energies. For the formation energies and levels it was then replaced, in each functional and supercell, by a like correction for a Gaussian charge in a stack of dielectric slabs, one for each layer, with 0.5 Å of vacuum between them and the same overall permittivities. That includes a dipole across the nearest gap between layers, whose size was matched to the far atoms' potentials. None of the tests against measurements used the slabs. Of the structures in PBEsol, 60 began from random distortions, at charges of +3, +2, +1, 0, −1, −2 and −3. Where PBEsol left other forms near the best there, the lowest few were relaxed in r²SCAN+rVV10 too. Last, six in PBEsol began from the best structure of a nearby charge. That stage found no clearly lower state that is counted. Since the first supercell's size can decide between close structures, twelve more of them, at charges of +3, +2, +1, 0, −1 and −2, were relaxed in r²SCAN+rVV10 in a larger one too. Of those, one gave no usable energy. No clearly lower state came of that.", "At a charge of +3 the larger supercell changed the energy by far more than is usual, so the two cells may have relaxed to different structures, and the energies and levels there are less sure.", "Only the nearest neighbours are listed, so longer bonds may be left out.", "Every value leaves out spin–orbit coupling, which in r²SCAN+rVV10 hardly changes the host's gap.", "The host was relaxed with its symmetry kept. On a coarser k-mesh that both codes took, VASP's gap with the supercell's PAW files differs from our DFT code's in HSE06 by −0.004 eV (−0.3%), and in DD-RSH-CAM by +0.008 eV (+0.7%).", "DD-RSH-CAM's share of exact exchange comes from the electronic permittivity in r²SCAN, and wasn't made self-consistent. Fitted to the screening in the random-phase approximation on r²SCAN's bands, its inverse range is 1.32 Å⁻¹.", "The search can still miss a lower structure. In 91 settled defects of a random sample, twelve further random starting structures at each charge that they held lowered the least energy at some Fermi level by over 0.1 eV in 11, in r²SCAN's first supercell. The median of those falls was 0.4 eV (17% of the gap), and the largest 1.9 eV. Counting unstable charges too, 27 of 424 states fell by over 0.1 eV. This record's values include no such further random structures.", "To scale any error here, 0.1 eV is 8.4% of this crystal's gap in HSE06. The tests and other runs of ours that the methods' notes cite mostly used earlier builds of the programs."], "on r²SCAN+rVV10": ["Aligned by the mean electrostatic potential, HSE06's valence-band top lies 0.25 eV below r²SCAN+rVV10's, and its conduction-band bottom 0.08 eV above r²SCAN+rVV10's, whose gap is 0.86 eV with the supercell's settings. Unless it is said below, a deep level stays put while those edges move, so its depth changes by that edge's shift.", "With r²SCAN+rVV10, VASP also relaxed the states that are stable or nearly so in a larger supercell, of 114 atoms whose images lie 15.4 Å apart, and corrected them likewise. That changed their energies by +0.90 eV at +3, +0.50 eV at +2, +0.23 eV at +1, +0.23 eV at 0, +0.15 eV at −1, +0.06 eV at −2 and −0.15 eV at −3. In that cell they and the perfect crystal were last relaxed with four k-points in place of one, which by itself changed their energies by up to 0.12 eV, except that a state with a trapped or a widely spread carrier kept one, and takes that change from a state without it. The results include those changes, while the structures and the relaxation that follows a capture are the first cell's. Any other charge takes the change of the nearest one that was repeated. Counting from the valence-band top, the first cell alone gave (+3/+2) at 0.06 eV; (+2/+1) at 0.35 eV; (+1/0) at 0.47 eV; (0/−1) at 0.78 eV; (−1/−2) at 1.07 eV. Not all of that is settled. A still larger cell might move (+2/+1) and the formation energy by up to as much again, either way.", "At a charge of −2, with one unpaired electron and 67% of the atoms' spin on four Mo, it has 4 Te at 2.65 to 2.68 Å and 2 Mo at 3.07 to 3.12 Å, where Mo had 6 Te at 2.72 Å (of which 2 Te are now 3.31 Å away), and lies 0.7 Å off the site. At a charge of −1, with two unpaired electrons and 75% of the atoms' spin on five Mo, it has 5 Te at 2.67 to 3.16 Å and 2 Mo at 3.20 Å, where Mo had 6 Te at 2.72 Å (of which 1 Te is now 3.25 Å away), and lies 0.5 Å off the site. At a charge of 0, with three unpaired electrons and 59% of the atoms' spin on four Mo, it has 6 Te at 2.68 to 3.17 Å and 2 Mo at 3.22 Å, where Mo had 6 Te at 2.72 Å, and lies 0.5 Å off the site. At a charge of +1, with two unpaired electrons and 74% of the atoms' spin on four Mo, it has 6 Te at 2.76 to 2.79 Å, where Mo had 6 Te at 2.72 Å. At a charge of +2, with one unpaired electron and 52% of the atoms' spin on two Mo, it has 6 Te at 2.77 Å, where Mo had 6 Te at 2.72 Å.", "At a charge of −1 the defect can capture a hole from the valence-band top, which frees 0.70 eV. The atoms then move, by 2.2 amu^½ Å in mass-weighted distance, and give 0.08 eV to phonons, so the emission peaks at 0.62 eV. They relax too little within the cell for the phonons' energy to be told from noise, but by a classical estimate the band is 0.15 eV wide at half its height at 300 K. As it came, that energy is 14 meV, for a Huang–Rhys factor of 5.3, which is only for information. The two states' parabolas cross 1.3 eV up, which is the classical barrier to capture without light. Any error in HSE06's gap passes into these energies. This isn't the light of a transition within Ag's own d or f shells, which wasn't calculated. With so little relaxation the barrier can't be told from noise either. In our tests of an earlier version of this method in GaN, emission peaks were 0.15 to 0.9 eV too low, or 4 to 26% of its gap.", "Each layer's mean position in its plane was held, since in a supercell one defect can make whole layers slide, as it couldn't in a large crystal. Where Ag has a partly filled d or f shell, its levels are less sure, since r²SCAN misplaces such a shell. The spin isn't settled, since in the first supercell, with no unpaired electrons the charge of +1 lies only about 0.06 eV higher than with two; and with one unpaired electron the charge of 0 lies only about 0.04 eV higher than with three; and with no unpaired electrons the charge of −1 lies only about 0.10 eV higher than with two; and with three unpaired electrons the charge of −2 lies only about 0.04 eV higher than with one. That near the conduction-band bottom, and at so high a charge, (−1/−2) may not lie in the gap at all, given the error of the correction for the cell's size.", "At a charge of +2 the last hole lies on the host, is repelled by the defect, and is bound by less than the valence-band top moves from r²SCAN to HSE06, so that charge isn't counted. Whether a charge more positive than +1 is stable isn't known, since that turns on an energy that this method can't give.", "These numbers aren't settled, and are only for information. With the Fermi level at the valence-band top, the formation energy came out at 2.72 eV at a charge of +3 and 2.38 eV at +2. Counted from the valence-band top, the runs put the level (+2/+1) at 0.09 eV.", "At a charge of −3 and −4, where it isn't stable, the last carriers may be the band's own, which only so small a cell holds near the defect. The charge 0 is stable by only 0.11 eV, which is within this method's error, so it may not be stable at all.", "The chemical potentials rest on energies at 0 K in r²SCAN+rVV10, by our DFT code, of the elements, the host and any competing phases, each relaxed within its symmetry and searched for lower magnetic states in small cells. Those phases were picked from lists of known and predicted crystals by earlier calculations and learned potentials' estimates, so one may have been missed. Unmeasured cells that seem to be only the host with a little of the guest weren't counted."], "on HSE06": ["Our DFT code then relaxed the perfect cell and 14 of the defect's structures in HSE06, on the same lattice but without dispersion forces. The perfect cell's atoms moved by up to 0.02 Å, which gained 0.13 eV, and the defect's structures were given the same moves beforehand. The valence-band top and the gap of 1.21 eV are HSE06's by our DFT code for the crystal's own cell, whose atoms were relaxed likewise, but on a k-mesh and with its symmetry kept. That widened the gap by 0.02 eV.", "A carrier is widely spread in the hybrid. Such an electron's level is less sure, and for interstitial 3d metals in Si has come out too shallow. The levels beside a charge of −3 aren't settled.", "A charge of −3 isn't counted, since its last carriers are probably the band's own, which only so small a cell holds near the defect.", "At each structure's end our DFT code searched for a lower electronic state, with the net spin free. The atoms were held in that search, so it can miss a state that is lower only once they have moved. At a charge of 0 it found a state 0.05 eV lower, with a net moment of 1.0 μB, which isn't counted, since the host's atoms take moments in it. At a charge of −4 it found a state 0.04 eV lower, with a net moment of 1.0 μB, which isn't counted, since the host's atoms take moments in it.", "With r²SCAN+rVV10, VASP also relaxed the states that are stable or nearly so in a larger supercell, of 114 atoms whose images lie 15.4 Å apart, and corrected them likewise. That changed their energies by +0.90 eV at +3, +0.50 eV at +2, +0.23 eV at +1, +0.23 eV at 0, +0.15 eV at −1, +0.06 eV at −2 and −0.15 eV at −3. In that cell they and the perfect crystal were last relaxed with four k-points in place of one, which by itself changed their energies by up to 0.12 eV, except that a state with a trapped or a widely spread carrier kept one, and takes that change from a state without it. HSE06 wasn't run in that cell, and its energies at those charges are given the same changes. A still larger cell might move a level by up to as much again, either way. Any other charge takes the change of the nearest one that was repeated.", "As the Fermi level rises through the gap, the defect's charge seems to go from +1 to 0, then −1, then −2, then −3. (+1/0) isn't settled, and came out 0.34 eV above the valence-band top and 0.87 eV below the conduction-band bottom. (0/−1) isn't settled, and came out 0.62 eV above the valence-band top and 0.59 eV below the conduction-band bottom. (−1/−2) isn't settled, and came out 0.84 eV above the valence-band top and 0.37 eV below the conduction-band bottom. (−2/−3) isn't settled, and came out 1.14 eV above the valence-band top and 0.07 eV below the conduction-band bottom.", "Counting from the valence-band top, the study from r²SCAN+rVV10's energies, in HSE06's gap of 1.19 eV on r²SCAN's structure, has (+2/+1) at 0.08 eV; (+1/0) at 0.47 eV; (0/−1) at 0.70 eV; (−1/−2) at 0.98 eV. Not all of that study's levels are settled.", "At a charge of −3, with two unpaired electrons and 70% of the atoms' spin on six Mo, it has 4 Te at 2.68 Å and 2 Mo at 3.06 to 3.11 Å, where Mo had 6 Te at 2.71 Å (of which 2 Te are now 3.31 Å away), and lies 0.7 Å off the site. At a charge of −2, with one unpaired electron and 84% of the atoms' spin on six Mo, it has 4 Te at 2.66 Å and 2 Mo at 3.10 to 3.15 Å, where Mo had 6 Te at 2.71 Å (of which 2 Te are now 3.30 Å away), and lies 0.7 Å off the site. At a charge of −1, with two unpaired electrons and 77% of the atoms' spin on five Mo, it has 5 Te at 2.66 to 3.17 Å and 2 Mo at 3.20 Å, where Mo had 6 Te at 2.71 Å (of which 1 Te is now 3.26 Å away), and lies 0.6 Å off the site. At a charge of 0, with three unpaired electrons and 73% of the atoms' spin on five Mo and one Te, it has 6 Te at 2.67 to 3.15 Å and 2 Mo at 3.23 Å, where Mo had 6 Te at 2.71 Å, and lies 0.5 Å off the site. At a charge of +1, with two unpaired electrons and 77% of the atoms' spin on six Mo, it has 6 Te at 2.76 Å, where Mo had 6 Te at 2.71 Å.", "The defect's own relaxation in HSE06 gained 0.03 eV at +3, 0.02 eV at +2, 0.03 eV at +1, 0.02 eV at 0, 0.01 eV at −1, 0.03 eV at −2, 0.03 eV at −3 and 0.20 eV at −4. At a charge of −3 a carrier has a wide orbital, which in so small a cell gains up to 0.09 eV too much by exchange with itself, so it may be bound that much less.", "The following capture's numbers are only for information, and aren't settled, since its level isn't. At a charge of −1 the defect can capture a hole from the valence-band top, which frees 0.62 eV. The atoms then move, by 2.3 amu^½ Å in mass-weighted distance, and give 0.10 eV to phonons, so the emission peaks at 0.52 eV. By the forces that set off that motion, the phonons' mean energy is 14 meV, and so the Huang–Rhys factor is 7.2. That makes the band 0.09 eV wide at half its height in the cold, and 0.17 eV at 300 K. The two states' parabolas cross 0.69 eV up, which is the classical barrier to capture without light. Any error in HSE06's gap passes into these energies.", "Each layer's mean position in its plane was held, since in a supercell one defect can make whole layers slide, as it couldn't in a large crystal. Where Ag has a partly filled d or f shell, its levels are less sure, since its starting structures and spins come from semilocal functionals, and a hybrid too can misplace such a shell. That near the conduction-band bottom, and at so high a charge, (−2/−3) may not lie in the gap at all, given the error of the correction for the cell's size.", "The search can miss holes that are trapped on separate anions, and the hybrid was given a further start for them only where its notes say so, on one choice of atoms. So a state with several holes may lie lower than any here, by some tenths of an eV or more, which would move or add levels on the valence band's side."], "on DD-RSH-CAM": ["Our DFT code then relaxed the perfect cell and 14 of the defect's structures in DD-RSH-CAM, on the same lattice but without dispersion forces. The perfect cell's atoms moved by up to 0.02 Å, which gained 0.09 eV, and the defect's structures were given the same moves beforehand. The valence-band top and the gap of 1.14 eV are DD-RSH-CAM's by our DFT code for the crystal's own cell, whose atoms were relaxed likewise, but on a k-mesh and with its symmetry kept. That widened the gap by 0.01 eV. DD-RSH-CAM's share of exact exchange falls from 100% at short range to 6% at long range, which is the inverse of the crystal's electronic permittivity, and is half way between at 0.4 Å. Where a band edge is made of d levels whose shell isn't full, DD-RSH-CAM's gap can be far too wide: by 1 to 3 eV in the monoxides from MnO to NiO (Liu et al., 2020, J. Phys.: Condens. Matter 32, 015502). In our tests it is 0.7 eV too wide in TiO₂, whose shell is empty, and in LiCoO₂, whose cobalt has no moment, it is 6.5 eV where HSE06 gives 4.2.", "A carrier is widely spread in the hybrid. Such an electron's level is less sure, and for interstitial 3d metals in Si has come out too shallow. The levels beside a charge of −3 aren't settled.", "A charge of −3 isn't counted, since its last carriers are probably the band's own, which only so small a cell holds near the defect.", "At each structure's end our DFT code searched for a lower electronic state, with the net spin free. The atoms were held in that search, so it can miss a state that is lower only once they have moved. At a charge of 0 it found a state 0.04 eV lower, with a net moment of 1.0 μB, which isn't counted, since the host's atoms take moments in it.", "With r²SCAN+rVV10, VASP also relaxed the states that are stable or nearly so in a larger supercell, of 114 atoms whose images lie 15.4 Å apart, and corrected them likewise. That changed their energies by +0.90 eV at +3, +0.50 eV at +2, +0.23 eV at +1, +0.23 eV at 0, +0.15 eV at −1, +0.06 eV at −2 and −0.15 eV at −3. In that cell they and the perfect crystal were last relaxed with four k-points in place of one, which by itself changed their energies by up to 0.12 eV, except that a state with a trapped or a widely spread carrier kept one, and takes that change from a state without it. DD-RSH-CAM wasn't run in that cell, and its energies at those charges are given the same changes. A still larger cell might move a level by up to as much again, either way. Any other charge takes the change of the nearest one that was repeated.", "As the Fermi level rises through the gap, the defect's charge seems to go from +1 to 0, then −1, then −2, then −3. (+1/0) isn't settled, and came out 0.36 eV above the valence-band top and 0.78 eV below the conduction-band bottom. (0/−1) isn't settled, and came out 0.59 eV above the valence-band top and 0.55 eV below the conduction-band bottom. (−1/−2) isn't settled, and came out 0.77 eV above the valence-band top and 0.37 eV below the conduction-band bottom. (−2/−3) isn't settled, and came out 1.06 eV above the valence-band top and 0.08 eV below the conduction-band bottom.", "Counting from the valence-band top, the study from r²SCAN+rVV10's energies, in HSE06's gap of 1.2 eV, has (+2/+1) at 0.08 eV; (+1/0) at 0.47 eV; (0/−1) at 0.70 eV; (−1/−2) at 0.98 eV. That puts (+2/+1) 1.10 eV, (+1/0) 0.72 eV, (0/−1) 0.49 eV and (−1/−2) 0.21 eV below HSE06's conduction-band bottom. Not all of that study's levels are settled.", "At a charge of −3, with two unpaired electrons and 64% of the atoms' spin on six Mo, it has 6 Te at 2.70 to 3.21 Å and 2 Mo at 3.19 to 3.24 Å, where Mo had 6 Te at 2.71 Å, and lies 0.6 Å off the site. At a charge of −2, with one unpaired electron and 83% of the atoms' spin on six Mo, it has 6 Te at 2.67 to 3.22 Å and 2 Mo at 3.21 to 3.26 Å, where Mo had 6 Te at 2.71 Å, and lies 0.6 Å off the site. At a charge of −1, with two unpaired electrons and 83% of the atoms' spin on six Mo, it has 6 Te at 2.67 to 3.26 Å and 2 Mo at 3.20 Å, where Mo had 6 Te at 2.71 Å, and lies 0.5 Å off the site. At a charge of 0, with three unpaired electrons and 75% of the atoms' spin on six Mo, it has 6 Te at 2.69 to 3.16 Å and 2 Mo at 3.24 Å, where Mo had 6 Te at 2.71 Å, and lies 0.5 Å off the site. At a charge of +1, with two unpaired electrons and 83% of the atoms' spin on seven Mo, it has 6 Te at 2.78 Å, where Mo had 6 Te at 2.71 Å.", "The defect's own relaxation in DD-RSH-CAM gained 0.04 eV at +3, 0.02 eV at +2, 0.04 eV at +1, 0.03 eV at 0, 0.02 eV at −1, 0.07 eV at −2, 0.07 eV at −3 and 0.22 eV at −4. At a charge of −3 a carrier has a wide orbital, which in so small a cell gains up to 0.11 eV too much by exchange with itself, so it may be bound that much less.", "The following capture's numbers are only for information, and aren't settled, since its level isn't. At a charge of −1 the defect can capture a hole from the valence-band top, which frees 0.59 eV. The atoms then move, by 2.2 amu^½ Å in mass-weighted distance, and give 0.09 eV to phonons, so the emission peaks at 0.50 eV. They relax too little within the cell for the phonons' energy to be told from noise, but by a classical estimate the band is 0.16 eV wide at half its height at 300 K. As it came, that energy is 13 meV, for a Huang–Rhys factor of 6.5, which is only for information. The two states' parabolas cross 0.73 eV up, which is the classical barrier to capture without light. Any error in DD-RSH-CAM's gap passes into these energies.", "Each layer's mean position in its plane was held, since in a supercell one defect can make whole layers slide, as it couldn't in a large crystal. Where Ag has a partly filled d or f shell, its levels are less sure, since its starting structures and spins come from semilocal functionals, and a hybrid too can misplace such a shell. That near the conduction-band bottom, and at so high a charge, (−2/−3) may not lie in the gap at all, given the error of the correction for the cell's size."]}, "run_times": ["HSE06 single point, with a search for lower states, in our DFT code, 2 runs (54 atoms): 724 to 795 s each on 8 vCPUs (AMD EPYC, Intel Xeon).", "HSE06 relaxation, with a search for lower states, in our DFT code, 16 runs (54 atoms): 303 to 9,349 s each on 8 vCPUs (AMD EPYC, Intel Xeon).", "HSE06 band edges of the host in our DFT code, 2 runs (6 atoms): 9 to 10 s each on 16 vCPUs (Intel Xeon).", "HSE06 relaxation of the host's own cell in our DFT code (6 atoms): 12 s on 8 vCPUs (AMD EPYC).", "DD-RSH-CAM single point, with a search for lower states, in our DFT code, 2 runs (54 atoms): 1,460 to 1,461 s each on 8 vCPUs (Intel Xeon).", "DD-RSH-CAM relaxation, with a search for lower states, in our DFT code, 16 runs (54 atoms): 308 to 15,944 s each on 8 vCPUs (AMD EPYC, Intel Xeon).", "DD-RSH-CAM band edges of the host in our DFT code, 2 runs (6 atoms): 14 to 15 s each on 16 vCPUs (Intel Xeon).", "DD-RSH-CAM relaxation of the host's own cell in our DFT code (6 atoms): 12 s on 8 vCPUs (AMD EPYC).", "HSE06 single point of a reference in our DFT code, 2 runs (1 atoms): 9 to 11 s each on 8 vCPUs (AMD EPYC).", "r²SCAN+rVV10 single point, with a search for lower states, in our DFT code, 6 runs (54 atoms): 200 to 1,176 s each on 8 vCPUs (AMD EPYC, Intel Xeon).", "r²SCAN+rVV10 single point of a reference in our DFT code, 2 runs (1 atoms): 4 s each on 8 vCPUs (AMD EPYC)."]}